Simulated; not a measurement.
{"formula": "TiPdSi", "space_group": "Pnma", "property": "surface energy and work function", "of": {"face": "(0 0 1)", "termination": "Pd, with Si at 0.47 Å beneath it as cut"}, "method": {"name": "r²SCAN on a slab", "program": "dft", "known_error": "In our r²SCAN tests, work functions were 0.2 eV too low on average and up to 0.7 (37 faces of 16 crystals), and five elements' mean surface energies within 21% of measurement; compounds' are untested."}, "notes": ["The surface stress is rough: in our test on one face of a metal, it went from 0.8 to 1.9 N/m with the mesh and the thickness.", "The slab is bare and stoichiometric. A learned potential (PET-OMat) chose its cut and starting positions, from which r²SCAN relaxed it. A reconstruction may have been missed, and no other thickness was tried."], "values": {"surface_energy_J_per_m2": 2.24, "work_function_eV": 4.24, "tensile_surface_stress_averaged_over_directions_N_per_m": 2.2, "outer_atoms_move_out_from_slab_middle_A": {"Pd": -0.13}}, "structure": {"cell": {"a": 6.335, "b": 3.767, "c": 7.388}, "sites": [["Ti", "4c", 0.0293, 0.25, 0.1763], ["Pd", "4c", 0.1453, 0.25, 0.5622], ["Si", "4c", 0.2549, 0.25, 0.8741]], "relaxed_in": "r²SCAN", "starting_structure": "a calculated one from the Materials Project", "slab": {"atoms": 24, "thickness_A": 14.8, "surface_cell": {"a": 3.77, "b": 6.34, "gamma": 90.0}}}, "ground_state": {"method": "r²SCAN", "program": "dft", "energy_above_hull_meV_per_atom": 0, "magnetic_order": "none"}, "notes_on_the_results": {"notes": ["The cut breaks 16.8 Pd–Si (2.43 Å), 16.8 Ti–Pd (2.94 to 3.00 Å), 8.4 Pd–Pd (2.79 Å), 8.4 Ti–Si (2.65 Å) and 8.4 Ti–Ti (3.24 Å) bonds per nm², for the two new faces together.", "Another cut of this face gives 2.38 J/m²."]}, "run_times": {"this_property": ["The learned potential PET-OMat, first guess at the structure, which DFT may not use (12 atoms): 9 s on 4 vCPUs (Intel Xeon).", "The learned potential PET-OMat, screening and relaxations of candidate slabs, 3 runs (at most 112 atoms): from 46 s (1 face) to 4.0 min (13 faces) on 16 vCPUs, summing to 5.6 min.", "r²SCAN relaxation in a fixed cell (60 atoms, 20 k-points, cell with vacuum, 4 steps): 2.8 min on 16 vCPUs (Intel Xeon).", "r²SCAN single point, 2 runs: 3 s (12 atoms, 1,215 k-points) and 5 s (60 atoms, 48 k-points, cell with vacuum) on one H100 GPU.", "r²SCAN single point (12 atoms, 1,296 k-points): 1.9 min on 4 vCPUs (Intel Xeon Platinum 8175M).", "r²SCAN relaxation in a fixed cell, 3 runs (24 atoms, cell with vacuum): from 25 s (60 k-points, 4 steps) to 51 s (60 k-points, 5 steps) on 16 vCPUs (Intel Xeon), summing to 1.9 min.", "r²SCAN single point, 4 runs: from 23 s to 40 s (both of those: 24 atoms, 135 k-points, cell with vacuum) on 16 vCPUs, summing to 2.0 min.", "Together these used 3.4 vCPU-hours and 8 s of an H100.", "These runs were for 4 cuts of its faces together."]}}